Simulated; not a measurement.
{"formula": "Sr2RhO3", "space_group": "Immm", "property": "effective masses", "method": {"name": "r²SCAN without spin–orbit coupling or phonons, as the bare bands' conductivity masses, averaged over each edge's carriers at 300 K", "program": "The DFT code and BoltzTraP2 26.3.1", "known_error": "We have no test on magnets, whose masses depend strongly on the functional."}, "notes": ["A carrier's mass is the harmonic mean over directions.", "The distance to the next band is the least at one k-point, among the states within 0.1 eV of the edge.", "The moments are held in their order, which a real crystal may have lost at 300 K. Another order, even of nearly the same energy, can halve or double a heavy mass.", "Values are capped at 50 mₑ. A heavier mass is only rough, and the interpolation's noise can make it far too light.", "The magnetic cell is 4 times as large as the crystal's primitive cell. That folds the bands, so the next band can be the same one, brought from another wavevector.", "The remaining notes are on the crystal's structure and ground state.", "r²SCAN can choose the wrong magnetic order, or give one to a crystal that really has none."], "caution": "Some of these results are doubtful; see the notes after them.", "values": {"electron_mass_mₑ": 1.4, "electron_masses_by_direction_mₑ": {"along b": 0.59, "along a": 2.3, "along c": "over 50"}, "electron_density_of_states_mass_mₑ": 4.1, "effective_density_of_conduction_states_at_300_K_per_cm3": 2.1e+20, "distance_to_the_next_conduction_band_of_its_spin_eV": 0.15, "hole_mass_mₑ": 0.8, "hole_masses_by_direction_mₑ": {"along a": 0.3, "along b": 2.9, "along c": "over 50"}, "hole_density_of_states_mass_mₑ": 4.7, "effective_density_of_valence_states_at_300_K_per_cm3": 2.5e+20, "distance_to_the_next_valence_band_of_its_spin_eV": 0.02}, "structure": {"cell": {"a": 3.61, "b": 3.837, "c": 12.987}, "sites": [["Sr", "4i", 0, 0, 0.3511], ["Rh", "2a", 0, 0, 0], ["O", "2d", 0.5, 0, 0.5], ["O", "4i", 0, 0, 0.1609]], "relaxed_in": "r²SCAN", "starting_structure": "a calculated one from the Alexandria database"}, "ground_state": {"method": "r²SCAN", "program": "dft", "energy_above_hull_meV_per_atom": 14, "magnetic_order": "antiferromagnetic"}, "notes_on_the_results": {"notes": ["Electrons: 0.59 mₑ along b, 2.26 along a and 220 along c, with a harmonic mean of 1.40. Their density-of-states mass, with all bands and valleys, is 4.14 mₑ. At the edge's own wavevector, the next band of its spin lies 0.28 eV higher. Among the states within 0.1 eV of the edge, that vertical distance falls to about 0.15 eV.", "Holes: 0.30 mₑ along a, 2.86 along b and over 430 along c, with a harmonic mean of 0.80. Their density-of-states mass, with all bands and valleys, is 4.66 mₑ. At the edge's own wavevector, the next band of its spin lies 0.17 eV lower. Among the states within 0.1 eV of the edge, that vertical distance falls to about 0.02 eV.", "The gap of these bands, 0.21 eV, is well under HSE06's, 1.41, but HSE06 can overstate the gaps of such compounds, so either may be the nearer.", "The real crystal may be a metal, without these band edges.", "The remaining notes are on the crystal's structure and ground state.", "In its magnetic order, a distortion shifts atoms by up to 0.02 Å, which is averaged out in the structure that is given.", "Without a U, the gap in r²SCAN of a compound with moments on an open d shell can be several times too narrow.", "The ground state leaves out spin–orbit coupling, which is strong on Rh, and can change or remove the moments, and with them the order and any gap."]}, "run_times": {"this_property": ["r²SCAN single point with band energies, 7 runs (24 atoms, 120 k-points, spin-polarised): from 18 s (bands at 1 k-point) to 1.7 min (bands at 271 k-points) on 16 vCPUs (AMD EPYC), summing to 7.0 min.", "BoltzTraP2, band interpolation and Boltzmann transport (24 atoms, 16 bands, 812 irreducible k-points): 28 s on 4 vCPUs (Intel Xeon).", "Together these used 1.9 vCPU-hours."]}}